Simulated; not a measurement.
{"series": "Pairs of Al on a site of Zn with a defect on a site of Te in zinc-blende ZnTe, at the charge 0", "what_changes": "the partner", "about": "These values are gathered from the members' own records, and the series may have further members that aren't given here. A pair of members is compared in the methods that have both. The methods disagree on it if two put it in opposite orders, each by more than any stated margin, and it's otherwise too close to tell if one is within that margin. Signs are counted likewise. A percentage is null where the mean size is within the margin. Agreement between methods doesn't show that they're right.", "quantities": [{"quantity": "the relaxation volume, in Å³", "methods_and_checks": ["Plane-wave PAW DFT, from supercells' stresses, with each method on its own lattice. Against measurements, and as a share of their mean size, HSE06 missed the volumes of 12 dopants in Si, Ge, GaAs and diamond by 20% on average, the pressure shifts of 16 levels in Si, Ge, GaAs and InP by 19%, and the traceless dipoles of 6 defects in Si and diamond by 26%, with every clear sign right. Most of those levels' shifts are largely the band's own. No other host was checked, and so no oxide or nitride."], "members": [{"member": "N on a site of Te", "HSE06": -50.8, "DD-r²SCAN": -48.4, "r²SCAN": -47.8}, {"member": "P on a site of Te", "HSE06": -19.2, "DD-r²SCAN": -18.1, "r²SCAN": -17.9}], "agreement": {"margin": 0.7, "all methods": {"on_each_member's_sign": {"agree": 2, "disagree": 0}, "on_each_pair's_order": {"agree": 1, "disagree": 0}}, "DD-r²SCAN against HSE06": {"on_each_member's_sign": {"agree": 2, "disagree": 0}, "on_each_pair's_order": {"agree": 1, "disagree": 0}, "mean_difference": 1.75, "mean_absolute_difference_as_percent_of_the_mean_size": 5.0, "mean_absolute_difference_in_changes_between_members_as_percent_of_their_mean_size": 4.1}, "r²SCAN against HSE06": {"on_each_member's_sign": {"agree": 2, "disagree": 0}, "on_each_pair's_order": {"agree": 1, "disagree": 0}, "mean_difference": 2.15, "mean_absolute_difference_as_percent_of_the_mean_size": 6.1, "mean_absolute_difference_in_changes_between_members_as_percent_of_their_mean_size": 5.4}}}]}